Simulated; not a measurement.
{"formula": "Ba2NiTeO6", "space_group": "Fm-3m", "property": "altermagnetism and spin splitting", "method": {"name": "r²SCAN+U (U = 2.4 eV on Ni)", "program": "dft", "known_error": "Its classing of a given order agreed with a second analysis for all 137 antiferromagnets in our tests, so it is as sure as the calculated order and structure."}, "notes": ["The values leave out spin–orbit coupling.", "The remaining notes are on the crystal's structure and ground state.", "In our tests on oxides of divalent Mn or Ni, the gap in r²SCAN with a U was mostly too narrow, by up to 1.8 eV.", "r²SCAN+U can choose the wrong magnetic order, or give one to a crystal that really has none."], "structure": {"cell": {"a": 8.119}, "sites": [["Ba", "8c", 0.25, 0.25, 0.25], ["Ni", "4a", 0, 0, 0], ["Te", "4b", 0.5, 0.5, 0.5], ["O", "24e", 0.2611, 0, 0]], "relaxed_in": "r²SCAN+U (U = 2.4 eV on Ni)", "starting_structure": "a calculated one from the Alexandria database"}, "values": {"is_altermagnet": false, "largest_spin_moment_within_a_sphere_μB": 1.73}, "ground_state": {"method": "r²SCAN+U", "program": "dft", "energy_above_hull_meV_per_atom": 6, "magnetic_order": "antiferromagnetic"}, "notes_on_the_results": {"notes": ["In the calculated order, spins are opposed in 2/3 of the Ni–Ni pairs at 5.74 Å and in none at 8.12 Å. The real crystal's pattern can be another.", "It isn't an altermagnet, since a translation takes one spin's atoms to the other's, which makes the two spins' bands the same at every k-point. None of the orders that were searched is one.", "The remaining notes are on the crystal's structure and ground state.", "The crystal lies 6 meV per atom above another structure of this formula, a measured one (COD 1537536) in space group R-3m."]}}